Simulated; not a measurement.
{"formula": "CuRhO2", "space_group": "R-3m", "property": "lattice thermal conductivity", "of": {"temperature_K": 300}, "method": {"name": "the phonons' Boltzmann equation with three-phonon, four-phonon and isotope scattering, and wave-like tunnelling between branches, on forces from r²SCAN", "program": "The DFT code, phono3py 4.13 and FourPhonon 1.3, with our own scripts for the force constants", "known_error": "In our test of r²SCAN near 300 K on 44 crystals that are bonded in three dimensions, it lay typically 13% above single crystals' measured values and 50% above polycrystals', and one in ten was off by a factor of 2."}, "notes": ["The crystal is taken as perfectly ordered, and any mixing of its elements on one kind of site, as in a solid solution, would usually lower the conductivity, and greatly if their masses differ widely.", "The conductivity is a mean over directions, for the perfect lattice as it is at 0 K, whether or not that survives to this temperature.", "The force constants were fitted to the forces in 108 randomly displaced supercells, with Born charges found by perturbation theory with r²SCAN.", "The strongest bonds set the cubic forces' share, which says little of a loosely held atom.", "The carriers' medians are weighted by the heat that each mode carries, and that of the free path needn't be the product of the other two. These medians follow whichever modes still carry the heat, so more scattering can raise them.", "Branches are counted from the lowest at each wavevector.", "The phonons' mesh has 3,969 wavevectors, and a listed mode's share of the heat is that of all its equivalent wavevectors together. The modes nearest Γ also stand for the longer waves that the mesh misses, so their shares, and those of the lowest frequencies, depend on the mesh. The four-phonon rates are sampled at random, so the lifetime and share of a mode that is scattered mostly that way can be far off.", "The grains' walls are taken to scatter every phonon. The values by axis within one grain have the bulk crystal's tunnelling.", "Wavevectors q are in the reciprocal axes of the conventional cell.", "The remaining notes are on the crystal's structure and ground state.", "r²SCAN puts Cu's and Ag's filled d levels too high, so such a compound's gap is typically 0.8 to 1.5 eV too narrow, and can close."], "structure": {"cell": {"a": 3.085, "c": 17.024}, "sites": [["Cu", "3a", 0, 0, 0], ["Rh", "3b", 0, 0, 0.5], ["O", "6c", 0, 0, 0.1072]], "relaxed_in": "r²SCAN", "starting_structure": "a measured one from the Crystallography Open Database"}, "values": {"conductivity_W_per_m_K": 81, "conductivity_by_axis_W_per_m_K": {"a": 81, "b": 81, "c": 82}, "isotopically_pure_conductivity_W_per_m_K": 84, "conductivity_in_100_nm_grains_W_per_m_K": 34, "conductivity_by_axis_within_one_100_nm_grain_W_per_m_K": {"a": 35, "b": 35, "c": 33}, "frequency_below_which_heat_is_carried_in_100_nm_grains_cm-1": {"50%": 165, "90%": 258}, "percent_of_heat_by_the_lowest_three_branches_in_100_nm_grains": 54, "lattice_thermal_diffusivity_mm2_per_s": 31, "isochoric_heat_capacity_MJ_per_m3_K": 2.65, "heat_carriers": {"median_free_path_nm": 120, "median_speed_km_per_s": 3.4, "median_lifetime_ps": 31, "percent_of_heat_capacity_that_carries_half_the_heat": 3.0}, "frequency_below_which_heat_is_carried_cm-1": {"50%": 101, "90%": 224}, "percent_of_heat_by_frequency_cm-1": {"0 to 50": 23, "50 to 100": 27, "100 to 150": 15, "150 to 200": 20, "200 to 250": 10, "250 to 300": 3, "over 300": 2}, "percent_of_heat_by_branch": {"1": 17, "2": 20, "3": 36, "4": 11, "5": 14, "6": 2, "7 to 12": 1}, "modes_that_carry_the_most_heat": [{"branch": 3, "at": "q = (1/21, 0, 0)", "equivalent_wavevectors": 6, "frequency_cm-1": 34, "speed_km_per_s": 5.6, "lifetime_ps": 420, "percent_of_heat": 3.7}, {"branch": 2, "at": "q = (1/21, 0, 0)", "equivalent_wavevectors": 6, "frequency_cm-1": 18, "speed_km_per_s": 3.1, "lifetime_ps": 830, "percent_of_heat": 2.2}, {"branch": 3, "at": "q = (1/21, 0, 1/3)", "equivalent_wavevectors": 6, "frequency_cm-1": 57, "speed_km_per_s": 7.0, "lifetime_ps": 150, "percent_of_heat": 1.9}, {"branch": 3, "at": "q = (0, 1/21, 1/3)", "equivalent_wavevectors": 6, "frequency_cm-1": 58, "speed_km_per_s": 6.9, "lifetime_ps": 150, "percent_of_heat": 1.9}, {"branch": 3, "at": "q = (0, 0, 1/3)", "equivalent_wavevectors": 2, "frequency_cm-1": 51, "speed_km_per_s": 7.7, "lifetime_ps": 200, "percent_of_heat": 1.4}, {"branch": 1, "at": "q = (1/21, 0, 0)", "equivalent_wavevectors": 6, "frequency_cm-1": 13, "speed_km_per_s": 2.2, "lifetime_ps": 1000, "percent_of_heat": 1.4}, {"branch": 2, "at": "q = (1/21, 0, 1/3)", "equivalent_wavevectors": 6, "frequency_cm-1": 29, "speed_km_per_s": 3.5, "lifetime_ps": 420, "percent_of_heat": 1.4}, {"branch": 2, "at": "q = (0, 1/21, 1/3)", "equivalent_wavevectors": 6, "frequency_cm-1": 30, "speed_km_per_s": 3.6, "lifetime_ps": 380, "percent_of_heat": 1.3}], "heat_capacity_weighted_anharmonic_linewidth_percent_of_frequency": 0.57, "cubic_forces_at_classical_thermal_displacements_percent_of_harmonic": 15, "four_phonon_percent_of_heat_carrying_phonons_scattering": 19, "tunnelling_percent_of_conductivity": 0}, "ground_state": {"method": "r²SCAN", "program": "dft", "energy_above_hull_meV_per_atom": 0, "magnetic_order": "none"}, "notes_on_the_results": {"notes": ["The conductivity would be 34% higher without four-phonon scattering, and 2% lower in the relaxation-time approximation.", "Our own correction for the longest sound waves, which phono3py's mesh samples poorly, gives 8% of the conductivity.", "By the fitted force constants, the lowest optical mode at Γ is 137 cm⁻¹, moving the atoms mostly perpendicular to c, with 67% of its kinetic energy on Cu and 29% on Rh; and the lowest mode of the waves that double the cell, at q = (0, 0, 3/2), is 46 cm⁻¹, moving the atoms mostly perpendicular to c, with 78% of its kinetic energy on Rh and 22% on O.", "A separate calculation of its harmonic spectrum, by frozen waves, found no imaginary mode at its own wavevectors."]}, "run_times": {"this_property": ["Drawing of randomly displaced supercells: 1 s on 4 vCPUs (AMD EPYC).", "r²SCAN single point, 108 runs: from 6 s (20 atoms, 18 k-points) to 57 s (32 atoms, 18 k-points) on 4 vCPUs (AMD EPYC), summing to 38 min.", "r²SCAN single point, 4 runs (32 atoms): from 19 s (48 k-points) to 24 s (60 k-points) on 16 vCPUs (AMD EPYC), summing to 87 s.", "r²SCAN DFPT permittivity and Born charges with their ground state (4 atoms, 500 k-points, further k-points of its own for the field's response): 18 s on 4 vCPUs (AMD EPYC).", "phono3py and FourPhonon, phonon Boltzmann transport with three-phonon scattering and randomly sampled four-phonon processes, after a fit of force constants to given forces (4 atoms, 3,969 three-phonon q-points): 3.5 min on 16 vCPUs (AMD EPYC).", "Together these used 3.8 vCPU-hours."]}}